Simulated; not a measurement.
{"formula": "InAl2As3", "space_group": "Cc", "property": "doping limits", "method": {"name": "r²SCAN+rVV10 supercells of the charged native defects, at one k-point, corrected for their size, and set against HSE06's band edges", "program": "VASP 6.6.1, with our DFT code for the band edges and the permittivity, and pydefect 0.10.1 for the correction", "known_error": "Where two crystals' limits differed by 0.75 eV or more, the one with the lower value had reached the higher measured carrier density in 26 of 26 p-type pairs, mostly against three oxides, and 36 of 47 n-type ones, and in wide gaps the limits can be too hopeful by 0.7 eV or more."}, "notes": ["The limits are from vacancies of In, Al and As; interstitial In, Al and As; the antisites As on Al, As on In, Al on As, In on As and In on Al. Net charges are in brackets, with any spin. With its electrons paired, each is taken at its usual charges, or, if it has none, at growing charges of both signs, up to one that is too great for it, and beyond 4 only as far as its ions' full charges lead. Unpaired electrons are tried where one of those states has a level for them. A listed state needn't be the defect's stable one anywhere in the gap, and at a high charge may include carriers that the host traps beside it. The supercell has 48 atoms, and its images lie 10.8 Å apart. There, at one mean-value k-point, away from Γ, VASP relaxed 66 defect structures with PBEsol, and then, with r²SCAN+rVV10, each defect's best at each charge that it held. A relaxation stops, often at its first step in the second functional, once it is predicted to gain under 4 meV more in the first or 8 meV in the second, and that gain is counted. One that runs out of steps may have up to 50 meV left. The size correction (after Kumagai and Oba) uses a static permittivity of 11.4 to 11.6 by axis.", "A limit is the Fermi level at which the first of these native defects costs nothing, and says nothing of whether a dopant dissolves or is shallow.", "The remaining notes are on the crystal's structure and ground state.", "The gap in r²SCAN+rVV10 is typically 20 to 30% too narrow, by our tests."], "structure": {"cell": {"a": 7.094, "b": 12.304, "c": 7.09, "beta": 109.35}, "sites": [["In", "4a", 0, 0.0862, 0], ["Al", "4a", 0.0007, 0.2534, 0.5007], ["Al", "4a", 0.0006, 0.4172, 1], ["As", "4a", 0.1075, 0.4178, 0.3675], ["As", "4a", 0.1329, 0.2605, 0.8693], ["As", "4a", 0.1367, 0.0926, 0.3901]], "relaxed_in": "r²SCAN+rVV10", "starting_structure": "a calculated one from the Alexandria database"}, "values": {"host_band_gap_eV": 2.04, "p_type_limit_above_valence_band_eV": -0.35, "n_type_limit_below_conduction_band_eV": -0.14, "growth_for_these_limits": "the best for each doping"}, "ground_state": {"method": "r²SCAN+rVV10", "program": "our DFT code", "energy_above_hull_meV_per_atom": 3, "magnetic_order": "none"}, "notes_on_the_results": {"notes": ["Aligned by the mean electrostatic potential, HSE06's valence-band top lies 0.20 eV below r²SCAN+rVV10's, and its conduction-band bottom 0.10 eV above r²SCAN+rVV10's, whose gap is 1.74 eV with the supercell's settings. The chemical potentials are bounded by the crystal's competing phases, calculated in our DFT code with r²SCAN+rVV10 at 0 K. Any lower form of its own formula is ignored. These energies put the crystal 3 meV per atom above its competing phases of other formulas, which is within the functional's error, so it is taken as level with them, which narrows the chemical potentials' range or fixes them.", "p-type limit: −0.35 eV, counted from the valence-band top into the gap, and so inside the band. Only with the Fermi level there would interstitial Al (3+) and As on Al (2+) cost nothing. This is with chemical potentials, counted from the elements at 0 K, of −0.40 eV for In, −0.89 eV for Al and −0.33 eV for As, in equilibrium with solid AlAs from the Materials Project and solid InAlAs₂ from Alexandria. The limit depends on how stable solid InAlAs₂ really is, for which only a predicted structure was used.", "In that growth, with the Fermi level at the valence-band top, the formation energies, in the order in which the donors would pin it, are 1.05 eV for interstitial Al (3+), 0.70 eV for As on Al (2+), 0.94 eV for As on In (2+), 1.69 eV for interstitial In (3+), 2.30 eV for the As vacancy (3+), 2.78 eV for interstitial As (3+), 1.92 eV for interstitial Al (2+, spin 1/2), 2.37 eV for interstitial In (2+, spin 1/2), 2.41 eV for the As vacancy (2+, spin 1/2), 1.30 eV for As on Al (+, spin 1/2), 1.36 eV for As on In (+, spin 1/2), 2.97 eV for interstitial As (2+, spin 1/2), 2.12 eV for the As vacancy (+), 3.20 eV for interstitial As (+) and 3.22 eV for interstitial In (+). Where a defect costs more at a greater charge, by these energies it never takes that charge with the Fermi level in the gap. Interstitial Al (3+) has 4 As at 2.46 to 2.51 Å.", "n-type limit: −0.14 eV, counted from the conduction-band bottom into the gap, and so inside the band. Only with the Fermi level there would the Al vacancy (3−) cost nothing. By HSE06's edges that is too near the edge to tell whether n-type doping is hindered. This is with chemical potentials, counted from the elements at 0 K, of 0.00 eV for In, −0.49 eV for Al and −0.72 eV for As, in equilibrium with elemental In, solid AlAs from the Materials Project and solid InAlAs₂ from Alexandria.", "In that growth, with the Fermi level at the conduction-band bottom, the formation energies, in the order in which the acceptors would pin it, are 0.41 eV for the Al vacancy (3−), 0.65 eV for the In vacancy (3−), 1.46 eV for the As vacancy (3−), 2.13 eV for the As vacancy (4−, spin 1/2), 1.15 eV for In on As (2−), 1.42 eV for the In vacancy (2−, spin 1/2), 1.45 eV for the Al vacancy (2−, spin 1/2), 1.54 eV for Al on As (2−), 1.54 eV for the As vacancy (2−, spin 1/2), 4.31 eV for interstitial As (3−), 1.64 eV for In on As (−, spin 1/2), 1.65 eV for the As vacancy (−), 3.84 eV for interstitial As (2−, spin 1/2), 2.19 eV for Al on As (−, spin 1/2) and 2.98 eV for interstitial As (−). Where a defect costs more at a greater charge, by these energies it never takes that charge with the Fermi level in the gap. Around the Al vacancy (3−), its 4 nearest As (at first 2.44 to 2.47 Å away) move by 0.2 to 0.4 Å inwards.", "In on Al (2−) and In on Al (−) are left out, since each doesn't hold that charge here, and gives electrons to the conduction band or to distant atoms. Whether a defect holds a charge was tested only in PBEsol or r²SCAN, so a state that is left out might be held with the Fermi level between r²SCAN's band edge and HSE06's. The n-type limit lies beyond r²SCAN's own band edge, so such a state could pin the Fermi level sooner. A hole or an electron in a wide orbital that is made of a band's own states is taken to move with that band's edge from r²SCAN to HSE06. The formation energies above include that change, which is 0.20 eV for the Al vacancy (2−, spin 1/2) and 0.10 eV for interstitial As (2−, spin 1/2)."]}, "run_times": {"this_property": ["Our DFT code, r²SCAN single point, 2 runs (12 atoms): 22 s (36 k-points) and 24 s (135 k-points) on 4 vCPUs.", "Our DFT code, r²SCAN single point with band energies, 3 runs (12 atoms): from 26 s (4×4×4 k-mesh, bands at 4 k-points) to 30 s (36 k-points, bands at 64 k-points) on 4 vCPUs (Intel Xeon), summing to 83 s.", "Our DFT code, HSE06 single point with band energies (12 atoms, 36 k-points, bands at 2 k-points): 85 s on 16 vCPUs (AMD EPYC).", "Our DFT code, r²SCAN DFPT Γ-point phonons, permittivity and Born charges with their ground state (12 atoms, 60 k-points, 6×6×6 k-mesh for the density and further k-points of its own for the field's response): 10 min on 4 vCPUs (Intel Xeon 6975P-C).", "pydefect, finite-size charge corrections, 96 runs: 2 to 4 s each on 4 vCPUs, summing to 3.5 min.", "Its runs, timed or not, include those on the perfect crystal, and any on an element, but not those behind its hull of competing phases."]}}